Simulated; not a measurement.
{"material": "amorphous Ta₀.₇Al₀.₃O₁.₈₉N₀.₂₁ on 4H-SiC", "family": "amorphous insulators on GaN and silicon carbide", "design": {"channel": "4H-SiC", "host": "Ta", "guest": "Al", "share": 0.3, "nitrogen": 0.1}, "what": "one cell of amorphous Ta₀.₇Al₀.₃O₁.₈₉N₀.₂₁", "formula": "Al10Ta23N7O62", "method": "Quenched from the melt with the learned potential PET-MAD, which also gave the vibrations, and relaxed with its cell in r²SCAN (our DFT code). The gap with vibrations is from one snapshot, so its difference from the gap at rest is noisy. A gap is at Γ. It passes over one filled level for every 20 anions, and up to as many empty ones that are spread over fewer than ten atoms. The optical permittivity is from r²SCAN in VASP.", "check_against_measurements": {"summary": "Barriers for holes were compared with 18 photoemission values from three groups, mostly of simple oxides on GaN. A change of insulator within one group's values was 0.63 eV off, against 1.03 eV for predicting no change, but among the metal oxides alone it was hardly better than predicting no change. Barriers for electrons failed the same check (1.6 eV off, no better than no change), and oxynitrides, the interface's own dipole and the other properties are unchecked.", "properties": {"barrier for holes": {"bar": "missed, with an error in a change of 0.63 eV, where 0.5 was allowed and predicting no change gives 1.03", "least_change_taken_as_resolved": "0.65 eV"}}, "failed": {"barrier for electrons": "an error in a change of 1.63 eV, against a bar of 0.50 and 1.60 for predicting no change"}}, "known_limit": "Against 12 measured cases on GaN and SiC, ten of this method's conduction edges were within about 0.8 eV, as often high as low. MgO's was about 3 eV too low, and that of an oxide of Al and Ti 1.5 eV too high. So a change in the barrier for electrons between insulators was no better than predicting none.", "caveats": ["By our own rule, a cell is partly crystallised if its cations' strongest Bragg peak is over half a perfect crystal's. Glassy ones have 0.15 to 0.4 of it, and some lie between.", "The hybrid's gaps of these glasses can miss those of real films by about 2 eV either way. Silica's is 9.9 eV against a measured 8.9 (Afanas'ev and Stesmans, 2000), and MgO's barriers on GaN are 2.3 eV for holes and 0.1 for electrons, against a measured 1.2 and 2.8 (Supardan and colleagues, 2019)."], "quench_ps": 13.8, "partly_crystallised": false, "density_g_cm3": 6.243, "optical_permittivity_zz": 3.97, "gap_ev": {"r2scan": 3.517, "hse06": 4.481, "dielectric_dependent_pbe0": 5.257, "dielectric_dependent_pbe0_with_vibrations": 5.172}, "cations": {"Al": {"anions_around": 4.4, "median_bond_angstrom": 1.799}, "Ta": {"anions_around": 5.391, "median_bond_angstrom": 1.961}}, "largest_force_left_ev_angstrom": 0.065, "structure_from_learned_potential": {"lattice_angstrom": [[11.358, 0.0, 0.0], [0.0, 11.358, 0.0], [0.0, 0.0, 11.358]], "sites_fractional": [["Al", 0.413, 0.7708, 0.9012], ["O", 0.442, 0.5057, 0.5203], ["Ta", 0.6841, 0.4448, 0.2852], ["O", 0.6771, 0.3948, 0.577], ["Ta", 0.2351, 0.2852, 0.5136], ["O", 0.2628, 0.5426, 0.7997], ["O", 0.3963, 0.1292, 0.3321], ["Ta", 0.544, 0.8841, 0.5688], ["O", 0.0321, 0.5763, 0.7282], ["O", 0.8186, 0.6526, 0.534], ["N", 0.0755, 0.67, 0.0289], ["Ta", 0.6988, 0.309, 0.0449], ["O", 0.2397, 0.865, 0.4768], ["O", 0.8531, 0.284, 0.967], ["O", 0.6614, 0.418, 0.9128], ["Ta", 0.0437, 0.8719, 0.8063], ["Ta", 0.4028, 0.5027, 0.3503], ["Ta", 0.8188, 0.4862, 0.581], ["Al", 0.3871, 0.9079, 0.08], ["Al", 0.2643, 0.3708, 0.7976], ["O", 0.1208, 0.3873, 0.8598], ["O", 0.486, 0.8196, 0.1636], ["O", 0.1441, 0.9798, 0.7142], ["O", 0.0883, 0.2755, 0.4547], ["O", 0.9648, 0.8408, 0.6525], ["O", 0.6661, 0.1479, 0.0078], ["O", 0.232, 0.3856, 0.6412], ["O", 0.0982, 0.9314, 0.9529], ["O", 0.4616, 0.0071, 0.6389], ["Al", 0.1602, 0.1363, 0.7305], ["O", 0.5657, 0.7117, 0.8933], ["O", 0.0273, 0.1913, 0.7844], ["Ta", 0.8517, 0.812, 0.5369], ["Al", 0.0792, 0.5753, 0.5798], ["O", 0.2246, 0.5319, 0.3254], ["O", 0.9767, 0.4689, 0.5377], ["O", 0.4433, 0.9177, 0.9309], ["Al", 0.1758, 0.9847, 0.5516], ["Al", 0.037, 0.1411, 0.3956], ["O", 0.888, 0.1715, 0.38], ["Ta", 0.1096, 0.5718, 0.8719], ["O", 0.7918, 0.4658, 0.3985], ["N", 0.7094, 0.8843, 0.5833], ["Ta", 0.8743, 0.5688, 0.0712], ["O", 0.7606, 0.0081, 0.2344], ["O", 0.4912, 0.73, 0.5955], ["N", 0.7457, 0.4791, 0.1267], ["O", 0.883, 0.8507, 0.8675], ["Ta", 0.7427, 0.1471, 0.3178], ["Ta", 0.5423, 0.0615, 0.9379], ["O", 0.3766, 0.3812, 0.9047], ["O", 0.6167, 0.1516, 0.4221], ["N", 0.4991, 0.508, 0.7363], ["O", 0.9557, 0.4932, 0.9334], ["O", 0.7703, 0.6465, 0.9477], ["Ta", 0.2079, 0.7208, 0.4053], ["O", 0.3572, 0.7438, 0.7656], ["O", 0.4576, 0.2637, 0.579], ["O", 0.1314, 0.7414, 0.8174], ["Ta", 0.3727, 0.3782, 0.064], ["Ta", 0.3773, 0.6157, 0.6675], ["O", 0.2838, 0.2088, 0.7875], ["N", 0.7178, 0.279, 0.2186], ["O", 0.8682, 0.378, 0.7193], ["O", 0.4981, 0.1521, 0.8151], ["O", 0.5094, 0.8856, 0.4068], ["O", 0.4086, 0.494, 0.1829], ["O", 0.6952, 0.7793, 0.2979], ["Ta", 0.133, 0.8216, 0.0863], ["O", 0.2569, 0.9525, 0.1571], ["Al", 0.5293, 0.4069, 0.6067], ["Al", 0.4028, 0.1481, 0.6841], ["O", 0.0598, 0.6869, 0.4698], ["Ta", 0.2911, 0.1114, 0.2104], ["N", 0.2528, 0.1298, 0.5821], ["Ta", 0.5366, 0.7572, 0.3021], ["O", 0.8939, 0.8622, 0.3834], ["O", 0.5285, 0.3251, 0.077], ["O", 0.0473, 0.0236, 0.4872], ["Ta", 0.6317, 0.5566, 0.8327], ["O", 0.3362, 0.3382, 0.3893], ["O", 0.4384, 0.0633, 0.0848], ["Ta", 0.9554, 0.3303, 0.8441], ["O", 0.1467, 0.1268, 0.2816], ["O", 0.9901, 0.8903, 0.1557], ["O", 0.2827, 0.2498, 0.1169], ["N", 0.1634, 0.7371, 0.2397], ["O", 0.8678, 0.6948, 0.1751], ["O", 0.5698, 0.5821, 0.3112], ["O", 0.5389, 0.3705, 0.3514], ["Al", 0.4836, 0.2339, 0.4143], ["O", 0.2244, 0.49, 0.0553], ["O", 0.3829, 0.6792, 0.3696], ["Ta", 0.1417, 0.569, 0.1746], ["O", 0.9972, 0.4962, 0.1806], ["O", 0.7388, 0.8586, 0.0737], ["O", 0.6508, 0.951, 0.8662], ["Ta", 0.842, 0.8557, 0.2253], ["O", 0.7448, 0.5729, 0.7215], ["O", 0.2372, 0.6147, 0.5663], ["Ta", 0.7325, 0.8158, 0.9237], ["O", 0.3039, 0.7795, 0.0178]]}, "structure_after_r2scan": {"lattice_angstrom": [[11.204, 0.088, 0.168], [0.088, 11.513, -0.011], [0.168, -0.011, 11.39]], "sites_fractional": [["Al", 0.4138, 0.7763, 0.8963], ["O", 0.4407, 0.5061, 0.5223], ["Ta", 0.6839, 0.4439, 0.2899], ["O", 0.6815, 0.3974, 0.5785], ["Ta", 0.2274, 0.2839, 0.5169], ["O", 0.2625, 0.541, 0.7955], ["O", 0.395, 0.1364, 0.331], ["Ta", 0.5455, 0.8825, 0.5661], ["O", 0.0273, 0.5791, 0.7269], ["O", 0.8202, 0.6526, 0.5351], ["N", 0.0854, 0.6705, 0.0291], ["Ta", 0.6972, 0.3072, 0.0466], ["O", 0.2407, 0.8664, 0.4753], ["O", 0.8564, 0.2887, 0.9676], ["O", 0.6597, 0.4199, 0.9159], ["Ta", 0.0435, 0.872, 0.8049], ["Ta", 0.3996, 0.5024, 0.3524], ["Ta", 0.823, 0.4882, 0.5792], ["Al", 0.3916, 0.9069, 0.0803], ["Al", 0.2656, 0.3699, 0.7981], ["O", 0.122, 0.3922, 0.8655], ["O", 0.4855, 0.8164, 0.1661], ["O", 0.1456, 0.9816, 0.714], ["O", 0.0801, 0.2689, 0.4609], ["O", 0.9621, 0.8451, 0.6552], ["O", 0.6721, 0.1478, 0.0035], ["O", 0.2227, 0.3814, 0.645], ["O", 0.1044, 0.9269, 0.9497], ["O", 0.4646, 0.008, 0.6375], ["Al", 0.1653, 0.1347, 0.7335], ["O", 0.5645, 0.713, 0.8906], ["O", 0.0314, 0.1951, 0.7866], ["Ta", 0.8623, 0.8084, 0.531], ["Al", 0.08, 0.5811, 0.58], ["O", 0.2204, 0.5384, 0.3283], ["O", 0.9845, 0.4744, 0.5318], ["O", 0.4453, 0.9202, 0.9291], ["Al", 0.1769, 0.9871, 0.5515], ["Al", 0.0339, 0.1367, 0.3983], ["O", 0.8845, 0.166, 0.3774], ["Ta", 0.1061, 0.5758, 0.8674], ["O", 0.7955, 0.4678, 0.3967], ["N", 0.7136, 0.8803, 0.5714], ["Ta", 0.8674, 0.566, 0.0714], ["O", 0.7548, 0.0061, 0.2323], ["O", 0.4956, 0.7289, 0.5915], ["N", 0.7388, 0.4763, 0.1279], ["O", 0.8866, 0.8437, 0.8766], ["Ta", 0.7397, 0.1444, 0.3149], ["Ta", 0.55, 0.0597, 0.9357], ["O", 0.3753, 0.3814, 0.9064], ["O", 0.6136, 0.1503, 0.4228], ["N", 0.501, 0.5122, 0.7352], ["O", 0.9533, 0.5, 0.9315], ["O", 0.7635, 0.6444, 0.9501], ["Ta", 0.2049, 0.7254, 0.4047], ["O", 0.3575, 0.7454, 0.7637], ["O", 0.459, 0.2672, 0.5817], ["O", 0.1304, 0.7406, 0.8111], ["Ta", 0.3681, 0.3731, 0.0653], ["Ta", 0.3792, 0.6175, 0.6656], ["O", 0.2874, 0.2092, 0.7879], ["N", 0.7181, 0.2781, 0.2183], ["O", 0.8752, 0.3811, 0.7166], ["O", 0.504, 0.1489, 0.8145], ["O", 0.5075, 0.885, 0.4062], ["O", 0.4132, 0.4817, 0.1887], ["O", 0.6957, 0.7739, 0.2997], ["Ta", 0.1356, 0.8236, 0.0852], ["O", 0.2569, 0.9526, 0.1562], ["Al", 0.5305, 0.4089, 0.6061], ["Al", 0.4095, 0.1491, 0.6844], ["O", 0.0541, 0.6973, 0.4785], ["Ta", 0.2939, 0.1099, 0.2095], ["N", 0.2538, 0.1305, 0.5821], ["Ta", 0.5344, 0.7556, 0.3039], ["O", 0.8971, 0.8585, 0.3744], ["O", 0.526, 0.3166, 0.0768], ["O", 0.0457, 0.0207, 0.489], ["Ta", 0.6324, 0.5562, 0.8351], ["O", 0.3317, 0.3426, 0.3951], ["O", 0.445, 0.059, 0.088], ["Ta", 0.9583, 0.3338, 0.8427], ["O", 0.1463, 0.1254, 0.2832], ["O", 0.9855, 0.8893, 0.148], ["O", 0.2802, 0.243, 0.1127], ["N", 0.1596, 0.7403, 0.2413], ["O", 0.8624, 0.6974, 0.164], ["O", 0.5686, 0.58, 0.3141], ["O", 0.54, 0.3703, 0.3591], ["Al", 0.4807, 0.2362, 0.4166], ["O", 0.2277, 0.485, 0.0708], ["O", 0.3804, 0.6786, 0.3703], ["Ta", 0.1354, 0.5736, 0.1772], ["O", 0.9901, 0.501, 0.181], ["O", 0.7268, 0.8588, 0.0737], ["O", 0.6565, 0.948, 0.8595], ["Ta", 0.8359, 0.8551, 0.2216], ["O", 0.7491, 0.5719, 0.7231], ["O", 0.237, 0.6177, 0.5647], ["Ta", 0.7297, 0.8122, 0.9252], ["O", 0.3086, 0.7812, 0.0181]]}, "run_times": ["r²SCAN and HSE06 on the channel's crystal in our DFT code (8 atoms): 8 s on 16 vCPUs (Intel Xeon).", "melt, quench and vibrations of the glass with PET-MAD, 6 runs (102 atoms): 2,187 to 3,170 s each on 4 vCPUs (AMD EPYC).", "r²SCAN relaxation of the glass in our DFT code, 6 runs (102 atoms): 123 to 400 s each on 16 vCPUs (AMD EPYC, Intel Xeon).", "levels of the glass in our DFT code, once with HSE06 and twice with dielectric-dependent PBE0, 6 runs (102 atoms): 228 to 389 s each on 16 vCPUs (AMD EPYC, Intel Xeon).", "melt and quench of the insulator on the channel with PET-MAD, 10 runs (272 atoms): 1,093 to 1,656 s each on 16 vCPUs (AMD EPYC, Intel Xeon).", "r²SCAN relaxation of the stack in our DFT code, 10 runs (368 atoms): 179 to 360 s each on 16 vCPUs (AMD EPYC, Intel Xeon)."]}